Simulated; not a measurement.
{"subject": "Diffusion of one Rh adatom at an A step (with a square microfacet) of Zr(0001)", "series": ["Adatoms at an A step (with a square microfacet) of Zr(0001), in which the adatom changes", "Rh adatoms at an A step (with a square microfacet) of metals' close-packed faces, in which the substrate's metal changes"], "substrate": "The cell has Zr₁₀₈ and one adatom, in 9.55 × 22.64 Å at 90°, and is 26.0 Å high. It was cut from the hcp crystal (a = 3.185 Å in PBEsol, and r²SCAN+rVV10's c/a of 1.589), with close-packed rows along x, and its lowest 54 atoms are held. The slab is the vicinal (1 0 -1 8) face, whose straight steps have no kinks and lie only four or five rows apart. The clean slab was relaxed in each semilocal method, also from one random shake, which found nothing lower by over 0.02 eV. No other reconstruction was tried, whatever the real face does.", "method": {"PBEsol": "Plane-wave PAW in the DFT code, with a cutoff of 420 eV (the middle of a smooth one), 3 × 2 k-points shifted off Γ, Gaussian smearing of 0.15 eV extrapolated to zero, and a dipole correction. Sites and saddles were run without spin, unless a test of each found a lower magnetic state. Each site and saddle is converged to 0.03 eV/Å on DFT's own forces, and each saddle's DFT curvature along its path is negative or nearly zero, unless a doubt says otherwise. Forces had an SCF tolerance of 1e-6 eV an atom, which is looser than the default. Each energy had the default, and the program's search for lower electronic states. In a magnetic slab that search keeps the order of the slab's moments.", "r²SCAN+rVV10": "Converged in the same way at its own lattice constant (+1.5%), with a cutoff of 450 eV. Its points began at PBEsol's, and it had no search of its own for other sites or paths.", "RPBE": "Converged in the same way at its own lattice constant (+2.4%), with a cutoff of 420 eV. PBEsol's points didn't give its barriers, so it had a search of its own, from those paths.", "search": "The learned potential PET-MAD-S v1.6.0 and then PET-OMAD-S v1.0.0, corrected to this case's 50 PBEsol points, proposed the structures. From 21 unlike places it found 6 sites and traced 5 paths between sites, and 3 exchanges with one surface atom, of which DFT followed the lowest if it came within about 0.6 eV of the hops. Every energy here is DFT's, but which sites a saddle joins, and the stability of each point in other directions, rest on that corrected potential.", "left_out": "The energies have no zero-point or thermal part, and no spin–orbit coupling. The cell is neutral, and the surface has no defects but those named."}, "known_errors": ["Against 5 measured barriers along steps, r²SCAN+rVV10's median error is 35% (0.27 eV), and against 10 measured Ehrlich–Schwoebel barriers it is 0.15 eV (120% of their mean size), with 0.68 eV the worst. PBEsol's are 39% and 136%, and RPBE's 30% and 98%. Always guessing the median measured value would err by 18% and 0.05 eV (44%), so both miss our marks. It was noticed afterwards that one measured descent probably counts from a trap at the step's brink. Counted so, r²SCAN+rVV10's median error falls to 0.10 eV (85%), which still misses. Real steps have kinks, at which descent can be easier. On flat faces, mostly of metals, r²SCAN+rVV10's barriers have a median error of 26% against 87 measurements, which misses our mark of 20%.", "Against 26 measured adsorption energies of metal atoms, nearly all on metals, r²SCAN+rVV10's median error is 26% (0.53 eV; always guessing the measured median gives 15%), and it binds too strongly in 21. That misses our mark of 10%.", "A harder search from other starts, begun on another potential, was made for 7 random cases of this sort (1 slower one had not ended, and may do worse). It changed none of 27 barriers by over 0.03 eV, and 1 more had a value in only one of the searches. Rearranged structures are only met by chance, and it met one over 0.1 eV below the usual search's lowest in none of those cases.", "In 4 random cases at steps, one more layer with a finer k-mesh and more vacuum changed barriers by a mean of 0.02 eV (4% of their mean size) and at most 0.05 eV, and adsorption energies by a mean of 0.01 eV (1% or less of their mean size) and at most 0.01 eV. It changed one case's Ehrlich–Schwoebel barriers by more, from +0.09 to -0.06 eV by a hop, and from -0.07 to -0.16 by exchange. Wider terraces weren't tried. "], "meanings": "An adsorption energy is from the clean slab and the free atom, and is negative where the atom binds. The terrace's hop runs along the step, between the first and second rows behind the edge's own. A barrier for descending counts from the lowest site at the brink, or from the terrace's if the brink has none. An Ehrlich–Schwoebel barrier is the descent's saddle less that of the terrace's hop. In an exchange the adatom takes the place of an atom of the edge, and pushes it out to the step's foot. Exchange on the terrace and along the foot isn't covered, though on some (100) faces it is the terrace's easier move.", "doubts": ["Some of these results are doubtful; see the notes after them."], "energies_eV": {"barrier for hopping on the terrace": {"PBEsol": 0.449, "r²SCAN+rVV10": 0.416, "RPBE": 0.39}, "barrier for hopping along the step's foot": {"PBEsol": 0.605, "r²SCAN+rVV10": 0.663, "RPBE": 0.579}, "barrier for descending by exchange": {"PBEsol": 0.311, "r²SCAN+rVV10": 0.373, "RPBE": 0.48}, "Ehrlich–Schwoebel barrier, by exchange": {"PBEsol": -0.143, "r²SCAN+rVV10": -0.159, "RPBE": 0.077}, "energy at the step's foot, from the terrace": {"PBEsol": -0.73, "r²SCAN+rVV10": -0.853, "RPBE": -0.541}, "adsorption energy at the step's foot": {"PBEsol": -8.171, "r²SCAN+rVV10": -7.375, "RPBE": -6.704}}, "agreement_between_methods": ["The barrier for hopping along the step's foot spans 0.084 eV among these 3 methods, or 14% of their mean size.", "They disagree on the sign of the Ehrlich–Schwoebel barrier, by a hop.", "They disagree on the sign of the Ehrlich–Schwoebel barrier, by exchange.", "The adsorption energy at the step's foot spans 1.467 eV among these 3 methods, or 20% of their mean size.", "Of descent by a hop and descent by exchange, descent by exchange is lower in PBEsol, r²SCAN+rVV10 and RPBE."], "rates_per_second": {"about": "At 25, 100, 250 and 400 °C, for crossing one copy of that saddle from the site that its barrier counts from, by transition-state theory with no tunnelling or recrossing. Every method takes PBEsol's prefactors, which treat the adatom alone, on a held slab, as a quantum harmonic oscillator. The prefactors haven't been checked against measurements, and an error of 0.1 eV in a barrier changes a rate 49-fold at 25 °C and 5.6-fold at 400 °C.", "hopping on the terrace": {"prefactor": "3.5e12, 3.5e12, 3.5e12, 3.5e12 (assumed to be that for hopping along the step's foot, so these rates may be tenfold off or more)", "PBEsol": "9.0e4, 3.0e6, 1.6e8, 1.5e9", "r²SCAN+rVV10": "3.3e5, 8.4e6, 3.4e8, 2.7e9", "RPBE": "9.0e5, 1.9e7, 6.1e8, 4.2e9", "fastest_over_slowest": "9.9, 6.3, 3.7, 2.8"}, "hopping along the step's foot": {"prefactor": "3.5e12, 3.5e12, 3.5e12, 3.5e12 (from vibrations of 3.4, 3.6 and 4.3 THz at the site, and 3.0 and 5.0 THz across the saddle)", "PBEsol": "2.1e2, 2.4e4, 5.2e6, 1.0e8", "r²SCAN+rVV10": "2.2e1, 3.9e3, 1.4e6, 3.8e7", "RPBE": "5.7e2, 5.3e4, 9.2e6, 1.6e8", "fastest_over_slowest": "26, 14, 6.4, 4.3"}, "descending by a hop": {"prefactor": "2.3e12, 2.3e12, 2.3e12, 2.3e12 (from vibrations of 2.5, 3.0 and 5.8 THz at the site, and 4.1 and 4.6 THz across the saddle)", "PBEsol": "1.4e5, 3.9e6, 1.7e8, 1.4e9", "r²SCAN+rVV10": "6.5e4, 2.1e6, 1.1e8, 1.0e9", "RPBE": "9.5e0, 1.8e3, 7.5e5, 2.1e7", "fastest_over_slowest": "1.4e4, 2.1e3, 2.3e2, 69"}, "descending by exchange": {"prefactor": "3.5e12, 3.5e12, 3.5e12, 3.5e12 (assumed to be that for hopping along the step's foot, so these rates may be tenfold off or more)", "PBEsol": "1.9e7, 2.2e8, 3.5e9, 1.6e10", "r²SCAN+rVV10": "1.7e6, 3.2e7, 8.9e8, 5.6e9", "RPBE": "2.7e4, 1.2e6, 8.3e7, 8.9e8", "fastest_over_slowest": "7.2e2, 1.9e2, 42, 18"}}, "sites_and_saddles_in_PBEsol": {"terrace site": {"nearest_neighbours_A": "2 Zr at 2.50, 1 Zr at 2.55", "distance_beyond_the_edge's_row_A": -4.58, "height_over_the_edge's_row_A": 1.78, "most_displaced_atom_of_the_slab": "Zr, by 0.08 Å", "adatom's_Hirshfeld_moment_muB": 0.0, "change_in_the_work_function_eV": 0.0, "atoms_around_the_adatom_A": "Rh 0.00 0.00 0.00; Zr 1.60 -0.43 -1.88; Zr -1.60 -0.43 -1.88; Zr 0.00 2.24 -1.21; Zr 0.00 -3.10 -2.28; Zr 3.15 2.32 -1.16; Zr -3.15 2.33 -1.16"}, "saddle on the terrace": {"energy_over_the_terrace_site_eV": 0.449, "nearest_neighbours_A": "1 Zr at 2.44, 2 Zr at 2.60", "distance_beyond_the_edge's_row_A": -3.85, "height_over_the_edge's_row_A": 1.82, "most_displaced_atom_of_the_slab": "Zr, by 0.16 Å", "adatom's_Hirshfeld_moment_muB": 0.0, "change_in_the_work_function_eV": 0.0, "adatom's_rough_share_of_the_motion_along_the_path": 0.46, "atoms_around_the_adatom_A": "Rh 0.00 0.00 0.00; Zr 0.00 -1.09 -2.18; Zr 1.52 1.64 -1.32; Zr -1.53 1.64 -1.32; Zr 3.18 -1.16 -1.96; Zr -3.19 -1.16 -1.96"}, "site at the brink": {"energy_over_the_terrace_site_eV": -0.005, "nearest_neighbours_A": "1 Zr at 2.44, 2 Zr at 2.54", "distance_beyond_the_edge's_row_A": -1.46, "height_over_the_edge's_row_A": 1.7, "most_displaced_atom_of_the_slab": "Zr, by 0.24 Å", "adatom's_Hirshfeld_moment_muB": 0.0, "change_in_the_work_function_eV": 0.03, "atoms_around_the_adatom_A": "Rh 0.00 0.00 0.00; Zr 0.00 2.05 -1.33; Zr 1.56 -0.70 -1.87; Zr -1.56 -0.70 -1.87; Zr -3.18 1.77 -1.27; Zr 3.18 1.78 -1.27"}, "saddle of the descent by a hop": {"energy_over_the_terrace_site_eV": 0.423, "nearest_neighbours_A": "1 Zr at 2.51, 1 Zr at 2.52, 1 Zr at 2.56, 1 Zr at 2.66, 1 Zr at 2.67", "distance_beyond_the_edge's_row_A": 1.32, "height_over_the_edge's_row_A": -0.65, "most_displaced_atom_of_the_slab": "Zr, by 1.79 Å, with its neighbours 1 Rh at 2.51, 1 Zr at 2.73, 1 Zr at 3.01, 1 Zr at 3.07, 1 Zr at 3.13 Å", "adatom's_Hirshfeld_moment_muB": 0.0, "change_in_the_work_function_eV": -0.03, "adatom's_rough_share_of_the_motion_along_the_path": 0.52, "atoms_around_the_adatom_A": "Rh 0.00 0.00 0.00; Zr 2.42 -0.08 0.66; Zr -1.98 -1.48 0.49; Zr 1.33 1.29 -1.78; Zr -1.98 1.02 -1.47; Zr -0.26 -1.60 -2.11; Zr -0.41 3.68 -0.85; Zr 2.81 -1.58 -2.06; Zr -0.28 -4.02 -0.28"}, "saddle of the descent by exchange": {"energy_over_the_terrace_site_eV": 0.306, "nearest_neighbours_A": "1 Zr at 2.48, 1 Zr at 2.59, 1 Zr at 2.69, 1 Zr at 2.77", "distance_beyond_the_edge's_row_A": -0.95, "height_over_the_edge's_row_A": 1.4, "most_displaced_atom_of_the_slab": "Zr, by 0.82 Å", "adatom's_Hirshfeld_moment_muB": 0.0, "change_in_the_work_function_eV": 0.02, "adatom's_rough_share_of_the_motion_along_the_path": 0.28, "atoms_around_the_adatom_A": "Rh 0.00 0.00 0.00; Zr 0.95 2.00 -1.13; Zr -1.11 -1.42 -1.87; Zr 1.93 -0.98 -1.60; Zr -2.30 1.16 -1.02; Zr -0.68 1.04 -3.57"}, "site at the step's foot": {"energy_over_the_terrace_site_eV": -0.73, "nearest_neighbours_A": "2 Zr at 2.56, 2 Zr at 2.62", "distance_beyond_the_edge's_row_A": 2.05, "height_over_the_edge's_row_A": -0.46, "most_displaced_atom_of_the_slab": "Zr, by 0.15 Å", "adatom's_Hirshfeld_moment_muB": 0.0, "change_in_the_work_function_eV": 0.06, "atoms_around_the_adatom_A": "Rh 0.00 0.00 0.00; Zr -1.64 0.45 -1.91; Zr 1.65 0.45 -1.91; Zr -1.62 -2.05 0.07; Zr 1.62 -2.05 0.07; Zr 0.00 3.01 -1.21; Zr 0.00 -2.16 -2.43"}, "saddle along the step's foot": {"energy_over_the_terrace_site_eV": -0.125, "nearest_neighbours_A": "1 Zr at 2.46, 1 Zr at 2.57, 1 Zr at 2.78, 1 Zr at 2.86", "distance_beyond_the_edge's_row_A": 3.1, "height_over_the_edge's_row_A": -0.69, "most_displaced_atom_of_the_slab": "Zr, by 0.42 Å", "adatom's_Hirshfeld_moment_muB": 0.0, "change_in_the_work_function_eV": 0.02, "adatom's_rough_share_of_the_motion_along_the_path": 0.86, "atoms_around_the_adatom_A": "Rh 0.00 0.00 0.00; Zr -0.91 -0.67 -2.18; Zr 0.84 2.05 -1.31; Zr 2.13 -0.73 -1.63; Zr -0.68 -2.78 -0.07; Zr -2.32 1.95 -1.19; Zr 2.39 -3.16 0.03"}}, "clean_surface": {"work_function_eV": {"PBEsol": 3.89, "r²SCAN+rVV10": 3.81, "RPBE": 3.64}, "largest_Hirshfeld_moment_of_an_atom_muB": {"PBEsol": 0.0, "r²SCAN+rVV10": 1.02, "RPBE": 0.37}}, "free_atom": {"moment_muB": {"PBEsol": 3.0, "r²SCAN+rVV10": 3.0, "RPBE": 3.0}}, "notes_on_the_results": {"doubts": ["For the terrace site, saddle on the terrace and saddle along the step's foot, the program warned in RPBE that it couldn't confirm the electronic state as the lowest.", "The clean slab is magnetic in r²SCAN+rVV10 (up to 1.02 μB on an atom) and RPBE (up to 0.37 μB on an atom), but not in PBEsol. That magnetism may be an error of the functional, which its values then carry."]}, "run_times": ["r²SCAN+rVV10 relaxation of a bulk metal in the DFT code (2 atoms): 15 s on 8 vCPUs (AMD EPYC).", "r²SCAN+rVV10 relaxation of a clean slab (108 atoms): 445 s on one H100.", "PBEsol relaxation of a bulk metal in the DFT code (2 atoms): 10 s on 8 vCPUs (AMD EPYC).", "PBEsol relaxation of a clean slab, 2 runs (108 atoms): 20 to 35 s each on one H100.", "search for sites and paths on the learned potential PET-MAD-S v1.6.0 (109 atoms): 567 s on 8 vCPUs (AMD EPYC).", "PBEsol single points that steer the search in the DFT code, 10 runs (109 atoms): 11 to 31 s each on one H100.", "search for sites and paths on the learned potential PET-OMAD-S v1.0.0, corrected to the DFT points so far, 6 runs (109 atoms): 204 to 1,335 s each on 8 vCPUs (AMD EPYC, Intel Xeon).", "PBEsol points that settle a minimum, and its search for lower states, in the DFT code, 4 runs (109 atoms): 45 to 49 s each on one H100.", "PBEsol points that settle a saddle, and its search for lower states, in the DFT code, 5 runs (109 atoms): 47 to 76 s each on one H100.", "PBEsol single point of a clean slab, with the search for lower states, in the DFT code (108 atoms): 33 s on one H100.", "PBEsol states of a free atom in the DFT code (1 atoms): 15 s on 8 vCPUs (AMD EPYC).", "PBEsol single points for the adatom's vibrations in the DFT code, 4 runs (109 atoms): 27 to 39 s each on one H100.", "r²SCAN+rVV10 single point of a clean slab, with the search for lower states, in the DFT code (108 atoms): 83 s on one H100.", "r²SCAN+rVV10 states of a free atom in the DFT code (1 atoms): 35 s on 8 vCPUs (AMD EPYC).", "r²SCAN+rVV10 points that settle a minimum, and its search for lower states, in the DFT code, 3 runs (109 atoms): 119 to 136 s each on one H100.", "r²SCAN+rVV10 points that settle a saddle, and its search for lower states, in the DFT code, 5 runs (109 atoms): 128 to 160 s each on one H100.", "RPBE relaxation of a bulk metal in the DFT code (2 atoms): 9 s on 8 vCPUs (AMD EPYC).", "RPBE relaxation of a clean slab, 2 runs (108 atoms): 68 to 99 s each on one H100.", "RPBE single point of a clean slab, with the search for lower states, in the DFT code (108 atoms): 57 s on one H100.", "RPBE states of a free atom in the DFT code (1 atoms): 13 s on 8 vCPUs (AMD EPYC).", "RPBE points that settle a minimum, and its search for lower states, in the DFT code, 3 runs (109 atoms): 86 to 128 s each on one H100.", "RPBE points that settle a saddle, and its search for lower states, in the DFT code, 5 runs (109 atoms): 124 to 166 s each on one H100.", "RPBE single points that steer the search in the DFT code, 3 runs (109 atoms): 50 to 119 s each on one H100."]}